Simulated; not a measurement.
{"material": "amorphous SiO₂/largely crystalline HfO₂ with an oxide layer of Ba, at 10.9×10¹⁴ cations/cm²", "family": "thinner and thicker dipole layers between amorphous silica and largely crystalline hafnia", "design": {"dopant": "Ba", "codopant": null, "share": 50, "cations": 12}, "added_cations_1e14_per_cm2": {"Ba": 10.88}, "method": "Learned potentials made this structure. NEP89 quenched the two films, and PET-MAD relaxed them, and then, with every mass set to 25 u, melted the middle of the stack at 5000 K, held it at 3200 K for 4.5 ps, cooled it to 1400 K in 9 ps and then to 100 K, and relaxed it. r²SCAN at 500 eV (PAW, Γ point, dipole correction) then relaxed it for up to 12 steps, towards 0.12 eV/Å. Atoms tagged 0 stayed where the potentials put them, and those tagged 2 moved as one body. The undoped stacks' and crystalline oxides' values were calculated beforehand in the DFT code, with the same PAW files. A threshold shift is the vacuum step of a blank, which is the same stack with a layer of HfO₂, less this stack's. The blank's layer has as many cations as this one. What HSE06 adds to the blank is taken from a blank with eight. No cell was tested for whether bonds still join the silica to the hafnia.", "check_against_measurements": "At this dose the method failed its check. With La, Al and Y, mean shifts from the blank were 0.37 V off, where predicting no shift gives 0.29, though the three came out in the measured order. From the stack with no layer, which wasn't the check's zero, they were 0.20 V off. The measured values were interpolated or scaled from other doses, and the other elements and quantities are unchecked at this one. No measured shift was compared for Ba.", "limits": "There is no silicon channel, gate metal or fixed charge, and the layer was put at the interface by hand. The potentials have no explicit long-range electrostatics. PET-MAD's energies favour large dipoles more than r²SCAN's do, so it probably exaggerates differences between layers. The slab's free faces can set its gap. The melt's height is fixed by an assumed volume for each oxide, which the added thickness mostly repeats.", "note": "This is one small glass. Its step scatters from glass to glass by 0.6 to 1.2 V, depending on the layer, so only the mean of many is a prediction. A state's shares are as the DFT code divides it among the atoms, and another division would give other shares.", "zero_of_the_shifts": "The blank only adds HfO₂ to HfO₂, which should shift nothing, yet its vacuum step lies 0.41 ± 0.05 V from that of the stack with no layer, for an unknown cause. So the zero of these shifts is unsure by about that much, and those from the blank were mostly more negative than the measured ones.", "threshold_shift_of_all_cells_V": {"mean": -1.905, "standard_error": 0.092, "cells": 128, "mean_from_the_stack_with_no_layer": -1.495}, "r2SCAN": {"vacuum_step_hafnia_less_silica_eV": 0.586, "slab_gap_eV": 3.508, "highest_filled_state_shares": {"O": 0.95, "Si": 0.0, "Hf": 0.04, "Ba": 0.02}, "lowest_empty_state_shares": {"O": 0.68, "Si": 0.23, "Hf": 0.0, "Ba": 0.08}, "threshold_shift_V": -2.39, "largest_force_left_eV_per_angstrom": 0.095, "dopants": {"Ba": {"effective_coordination_number": 5.34, "oxygen_bond_angstrom": 2.69, "share_of_its_oxygens_on_Si": 0.61, "share_of_its_oxygens_on_Hf": 0.48}}, "Si_O_Si_bridges": 39, "oxygens_on_one_Si": 18, "O_O_bonds": 0}, "structure_from_the_learned_potentials": {"cell_angstrom": [10.5, 10.5, 31.0], "elements": "O O Si O O O O O O Si Si O Si Si Si O O O Si O O O Si O O O Si Si O O Si O O O Si O Si O O Si O O O O O Si O Si O Si Si O O Si Si Si O O O O O Si O O O O Si Si O O O O Hf Hf O Hf O O Hf O Hf O O Hf Hf O Hf O Hf O O O O O O Hf O O O O O Hf O Hf O O Hf Hf O O Hf O O O O O O O O O Hf O O O O Hf O O Hf Hf Hf O O Hf O Hf Hf O O O O O Hf O O O Ba Ba Ba Ba Ba O Ba O O O Ba O Ba Ba O Ba Ba O O O Ba O", "tags": "100001000111110101000100000111101001000111011101100111001001000100101010111212121111222121222211111122111121212122212122121122121111222222221122111111111111111111111111", "positions_angstrom": [[9.631, 5.241, 13.1], [2.27, 1.735, 8.252], [4.449, 5.534, 6.055], [8.019, 7.15, 5.062], [8.524, 3.012, 6.287], [0.073, 2.096, 10.632], [5.318, 6.712, 5.314], [0.569, 9.319, 8.502], [6.514, 10.289, 7.552], [2.877, 0.797, 9.411], [4.168, 4.862, 11.049], [2.99, 5.175, 9.961], [0.652, 0.828, 11.538], [2.888, 0.231, 13.505], [6.81, 8.898, 8.37], [10.02, 10.314, 11.934], [5.598, 1.404, 5.689], [8.364, 9.021, 9.011], [6.651, 0.181, 5.954], [6.735, 7.722, 7.26], [9.37, 0.597, 7.706], [2.957, 9.162, 13.127], [8.494, 4.187, 7.399], [1.124, 5.967, 8.178], [9.398, 8.479, 6.753], [2.342, 7.92, 7.031], [1.857, 1.486, 6.665], [9.942, 3.474, 10.068], [4.208, 1.364, 10.091], [4.565, 6.122, 11.927], [2.232, 2.864, 17.343], [7.057, 4.287, 8.1], [1.529, 1.063, 12.943], [2.818, 5.676, 5.961], [5.484, 4.293, 8.444], [3.161, 1.846, 18.249], [4.62, 2.615, 6.187], [8.17, 0.663, 5.518], [8.886, 5.684, 6.983], [6.945, 10.012, 16.155], [0.47, 4.665, 10.336], [8.656, 3.842, 11.049], [1.88, 10.378, 6.433], [6.251, 2.016, 11.754], [9.0, 2.466, 13.387], [1.474, 5.807, 9.794], [4.791, 5.529, 7.65], [8.685, 3.856, 12.742], [6.004, 8.529, 9.686], [1.972, 9.331, 7.666], [1.638, 6.504, 6.711], [7.362, 4.69, 13.383], [3.195, 3.725, 16.287], [8.309, 6.073, 13.751], [9.27, 1.555, 6.383], [6.573, 7.714, 5.64], [1.367, 7.112, 10.671], [0.367, 1.914, 6.106], [4.869, 4.063, 5.455], [3.934, 3.43, 11.798], [4.868, 2.918, 7.789], [9.285, 6.987, 6.101], [3.149, 9.836, 8.658], [7.748, 7.27, 12.83], [9.59, 3.572, 8.427], [6.321, 9.27, 5.168], [4.7, 1.985, 11.545], [9.541, 9.507, 8.009], [1.867, 0.311, 10.561], [3.066, 2.214, 5.867], [5.45, 4.532, 10.024], [0.346, 6.641, 5.709], [5.094, 4.468, 21.75], [8.381, 5.098, 21.779], [4.53, 0.041, 19.971], [3.079, 0.733, 24.401], [6.722, 0.529, 22.215], [8.328, 9.825, 23.922], [4.859, 9.855, 21.776], [6.577, 7.42, 25.935], [8.56, 1.953, 21.636], [9.685, 4.942, 20.149], [10.122, 5.987, 22.416], [2.989, 1.617, 20.318], [10.078, 5.981, 24.412], [3.074, 4.606, 25.885], [8.332, 3.316, 25.508], [3.085, 8.504, 21.446], [4.83, 8.568, 25.506], [6.153, 8.431, 21.568], [1.33, 7.097, 24.119], [4.827, 1.851, 24.115], [4.829, 7.099, 24.117], [3.076, 9.857, 25.869], [7.091, 3.462, 21.453], [8.107, 9.009, 21.701], [8.757, 2.071, 19.727], [1.361, 6.13, 20.327], [3.238, 6.989, 18.399], [10.0, 0.508, 22.236], [10.077, 7.419, 25.935], [3.079, 5.98, 24.412], [3.046, 0.558, 22.254], [0.971, 4.549, 21.678], [1.583, 0.101, 20.021], [7.96, 9.81, 19.987], [6.578, 5.983, 24.409], [3.221, 6.754, 20.448], [10.082, 2.166, 25.928], [8.382, 9.322, 16.646], [8.329, 8.57, 25.507], [0.66, 6.095, 16.391], [8.334, 4.575, 23.929], [1.333, 1.85, 24.11], [1.324, 9.822, 23.921], [4.932, 5.724, 20.216], [6.581, 9.862, 25.878], [10.278, 8.573, 21.222], [4.834, 9.823, 23.923], [10.083, 4.609, 25.886], [1.281, 9.757, 21.758], [3.079, 2.163, 25.935], [3.107, 5.423, 22.133], [1.665, 2.931, 20.865], [4.824, 4.573, 23.929], [4.828, 3.316, 25.51], [6.553, 5.769, 22.395], [6.579, 4.609, 25.88], [9.772, 7.667, 16.642], [2.515, 5.716, 16.954], [10.027, 6.996, 19.83], [4.527, 2.804, 20.837], [8.327, 7.1, 24.118], [10.08, 0.731, 24.402], [6.578, 2.169, 25.931], [1.329, 8.566, 25.506], [6.578, 0.734, 24.403], [3.081, 7.417, 25.938], [10.078, 9.86, 25.877], [8.33, 1.85, 24.115], [8.253, 7.077, 20.876], [1.692, 4.166, 18.185], [1.331, 3.315, 25.508], [1.329, 4.571, 23.927], [0.906, 2.045, 16.835], [0.454, 8.824, 15.496], [9.943, 0.183, 18.599], [10.179, 0.707, 14.891], [6.494, 7.649, 18.9], [2.909, 9.529, 17.285], [5.306, 7.724, 14.389], [0.279, 8.23, 18.348], [5.218, 2.21, 14.936], [3.13, 0.532, 15.055], [8.792, 6.61, 18.187], [5.699, 9.091, 16.722], [7.57, 10.386, 12.047], [6.878, 1.07, 16.684], [1.27, 7.154, 13.754], [7.472, 6.369, 10.543], [4.132, 0.971, 12.699], [6.26, 1.663, 19.14], [3.596, 8.295, 10.793], [6.826, 10.076, 14.515], [9.764, 3.398, 22.167], [3.297, 6.684, 15.428], [9.646, 4.091, 17.795], [8.518, 6.511, 15.267]]}, "structure_after_r2SCAN": {"cell_angstrom": [10.5, 10.5, 31.0], "elements": "O O Si O O O O O O Si Si O Si Si Si O O O Si O O O Si O O O Si Si O O Si O O O Si O Si O O Si O O O O O Si O Si O Si Si O O Si Si Si O O O O O Si O O O O Si Si O O O O Hf Hf O Hf O O Hf O Hf O O Hf Hf O Hf O Hf O O O O O O Hf O O O O O Hf O Hf O O Hf Hf O O Hf O O O O O O O O O Hf O O O O Hf O O Hf Hf Hf O O Hf O Hf Hf O O O O O Hf O O O Ba Ba Ba Ba Ba O Ba O O O Ba O Ba Ba O Ba Ba O O O Ba O", "tags": "100001000111110101000100000111101001000111011101100111001001000100101010111212121111222121222211111122111121212122212122121122121111222222221122111111111111111111111111", "positions_angstrom": [[9.343, 5.407, 13.037], [2.27, 1.735, 8.252], [4.449, 5.534, 6.055], [8.019, 7.15, 5.062], [8.524, 3.012, 6.287], [0.091, 2.231, 10.621], [5.318, 6.712, 5.314], [0.569, 9.319, 8.502], [6.514, 10.289, 7.552], [2.834, 0.79, 9.42], [4.1, 4.85, 11.024], [2.893, 5.032, 9.942], [0.542, 0.882, 11.466], [2.694, 0.292, 13.511], [6.81, 8.898, 8.37], [9.849, 10.405, 11.744], [5.598, 1.404, 5.689], [8.358, 9.012, 8.996], [6.651, 0.181, 5.954], [6.735, 7.722, 7.26], [9.37, 0.597, 7.706], [2.785, 9.224, 13.157], [8.494, 4.187, 7.399], [1.124, 5.967, 8.178], [9.398, 8.479, 6.753], [2.342, 7.92, 7.031], [1.857, 1.486, 6.665], [9.887, 3.568, 10.074], [4.142, 1.372, 10.117], [4.503, 6.164, 11.807], [1.832, 2.991, 17.178], [7.057, 4.287, 8.1], [1.352, 1.098, 12.895], [2.818, 5.676, 5.961], [5.484, 4.293, 8.444], [2.771, 2.01, 18.105], [4.62, 2.615, 6.187], [8.17, 0.663, 5.518], [8.886, 5.684, 6.983], [6.602, 10.195, 16.041], [0.317, 4.842, 10.356], [8.544, 3.891, 10.973], [1.88, 10.378, 6.433], [6.16, 2.004, 11.755], [8.835, 2.627, 13.358], [1.467, 5.831, 9.789], [4.791, 5.529, 7.65], [8.475, 3.972, 12.659], [5.971, 8.565, 9.669], [1.972, 9.331, 7.666], [1.638, 6.504, 6.711], [7.086, 4.793, 13.145], [2.803, 3.821, 16.119], [7.963, 6.183, 13.642], [9.27, 1.555, 6.383], [6.573, 7.714, 5.64], [1.486, 7.177, 10.606], [0.367, 1.914, 6.106], [4.869, 4.063, 5.455], [3.881, 3.457, 11.84], [4.868, 2.918, 7.789], [9.285, 6.987, 6.101], [3.149, 9.836, 8.658], [7.461, 7.421, 12.739], [9.59, 3.572, 8.427], [6.321, 9.27, 5.168], [4.61, 1.994, 11.579], [9.541, 9.507, 8.009], [1.775, 0.324, 10.525], [3.066, 2.214, 5.867], [5.387, 4.486, 10.015], [0.346, 6.641, 5.709], [4.547, 4.579, 21.549], [7.813, 5.243, 21.556], [3.963, 0.12, 19.737], [2.501, 0.865, 24.167], [6.153, 0.652, 21.97], [7.75, 9.956, 23.688], [4.308, 9.969, 21.558], [5.999, 7.551, 25.702], [8.009, 2.106, 21.431], [9.14, 5.074, 19.936], [9.566, 6.138, 22.176], [2.436, 1.774, 20.159], [9.5, 6.112, 24.178], [2.496, 4.738, 25.652], [7.754, 3.448, 25.275], [2.518, 8.625, 21.241], [4.252, 8.699, 25.272], [5.599, 8.554, 21.341], [0.752, 7.228, 23.886], [4.249, 1.983, 23.881], [4.251, 7.23, 23.884], [2.498, 9.988, 25.635], [6.532, 3.604, 21.219], [7.555, 9.162, 21.483], [8.221, 2.229, 19.527], [0.827, 6.258, 20.082], [2.774, 7.157, 18.21], [9.415, 0.629, 21.993], [9.499, 7.55, 25.701], [2.501, 6.111, 24.178], [2.473, 0.694, 22.025], [0.411, 4.689, 21.466], [1.06, 0.23, 19.794], [7.388, 9.933, 19.76], [6.0, 6.115, 24.175], [2.68, 6.865, 20.256], [9.504, 2.298, 25.695], [8.018, 9.457, 16.483], [7.751, 8.702, 25.273], [0.268, 6.228, 16.174], [7.756, 4.707, 23.695], [0.755, 1.982, 23.876], [0.746, 9.954, 23.688], [4.363, 5.789, 19.984], [6.003, 9.994, 25.644], [9.723, 8.731, 20.97], [4.256, 9.955, 23.689], [9.505, 4.74, 25.652], [0.734, 9.879, 21.532], [2.501, 2.295, 25.702], [2.544, 5.547, 21.913], [1.088, 3.094, 20.583], [4.246, 4.704, 23.696], [4.25, 3.447, 25.276], [5.98, 5.908, 22.16], [6.001, 4.741, 25.646], [9.358, 7.776, 16.443], [2.096, 5.84, 16.792], [9.494, 7.126, 19.622], [3.993, 2.877, 20.709], [7.749, 7.231, 23.884], [9.502, 0.863, 24.168], [6.0, 2.301, 25.698], [0.751, 8.698, 25.273], [6.0, 0.865, 24.17], [2.503, 7.548, 25.704], [9.5, 9.992, 25.643], [7.752, 1.982, 23.882], [7.707, 7.215, 20.654], [1.268, 4.304, 17.982], [0.753, 3.447, 25.274], [0.751, 4.703, 23.693], [0.524, 2.136, 16.697], [-0.043, 8.85, 15.155], [9.374, 0.319, 18.441], [9.911, 0.797, 14.788], [5.971, 7.737, 18.732], [2.5, 9.776, 17.402], [5.022, 7.849, 14.457], [-0.186, 8.362, 18.133], [4.832, 2.386, 14.936], [2.852, 0.65, 15.053], [8.317, 6.729, 17.969], [5.336, 9.331, 16.649], [7.399, 10.325, 12.038], [6.606, 1.258, 16.548], [1.028, 7.196, 13.608], [7.266, 6.374, 10.531], [3.96, 1.011, 12.709], [5.724, 1.767, 18.981], [3.611, 8.42, 10.894], [6.468, 10.194, 14.409], [9.212, 3.543, 21.958], [2.992, 6.647, 15.243], [9.202, 4.172, 17.623], [7.992, 6.538, 15.188]]}, "run_times": ["melt and quench of 2 cells with the learned potential PET-MAD, 64 runs (168 atoms): 2,013 to 5,289 s each on 4 vCPUs (AMD EPYC, Intel Xeon).", "r²SCAN relaxation, 127 runs (168 atoms): 137 to 1,746 s each on 16 vCPUs (AMD EPYC, Intel Xeon).", "HSE06 single point, 4 runs (168 atoms): 495 to 1,125 s each on 16 vCPUs (AMD EPYC, Intel Xeon).", "r²SCAN relaxation (168 atoms): 643 s on 16 vCPUs (AMD EPYC)."]}